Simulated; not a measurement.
{"formula": "CsTa3O6(SeO3)2", "space_group": "P-3m1", "property": "point defect", "of": {"defect": "interstitial H"}, "method": {"name": "HSE06 supercell at one k-point, with the atoms held where r²SCAN left them after a search in PBEsol, and corrected for its size", "program": "VASP 6.6.1, with our DFT code for the band gap and the permittivities, and pydefect 0.10.1 for the correction", "known_error": "Hydrogen's levels were 0.09 eV from measured ones on average in eight semiconductors, though in wide gaps it came out deep where a shallow state is also seen."}, "notes": ["Charges from +1 to −1 were calculated, in a supercell of 54 atoms whose images lie 9.6 Å apart. There, at one mean-value k-point, away from Γ, VASP relaxed twelve defect structures with PBEsol, and then, with r²SCAN, the best at each charge that the defect held. A relaxation stops, often at its first step in the second functional, once it is predicted to gain under 4 meV more in the first or 8 meV in the second, and that gain is counted. One that runs out of steps may have up to 50 meV left. The size correction (after Kumagai and Oba) uses a static permittivity of 8 to 61 by axis.", "Only its likeliest places were calculated, so a lower one may have been missed. Only the nearest neighbours are listed, so longer bonds may be left out.", "In such a compound of Ta, HSE06's gap may be too wide as well as too narrow, and the levels' depths err with it.", "The remaining notes are on the crystal's structure and ground state.", "In a wide-gap oxide of Ti, V, Nb, Ta, Mo or W, the gap in r²SCAN is typically 0 to 15% below the measured edge of absorption, by our tests."], "structure": {"cell": {"a": 5.549, "c": 10.662}, "sites": [["Cs", "1a", 0, 0, 0], ["Ta", "1b", 0, 0, 0.5], ["Ta", "2d", "1/3", "2/3", 0.3016], ["Se", "2d", "1/3", "2/3", 0.7501], ["O", "6i", 0.1658, 0.8342, 0.3918], ["O", "6i", 0.4925, 0.5075, 0.8233]], "relaxed_in": "r²SCAN", "starting_structure": "a measured one from the Crystallography Open Database"}, "values": {"host_band_gap_eV": 4.14, "stable_charges": [1, -1], "transition_levels": [{"charges": "+1/-1", "above_valence_band_eV": 4.03, "below_conduction_band_eV": 0.12}]}, "ground_state": {"method": "r²SCAN", "program": "our DFT code", "energy_above_hull_meV_per_atom": 0, "magnetic_order": "none"}, "notes_on_the_results": {"notes": ["VASP then ran HSE06 on four of the defect's structures and on the perfect cell, with the atoms held. Those are the states that were stable in r²SCAN or might become so, and the hybrid hasn't tested any other charge. The valence-band top is the perfect cell's highest level, moved by r²SCAN's step from its k-point to the true top, and the gap of 4.1 eV is HSE06's by our DFT code. These values leave out spin–orbit coupling, which narrows the ground state's gap by 0.08 eV.", "As the Fermi level rises through the gap, the defect's charge goes from +1 to −1. (+1/−1) lies 4.03 eV above the valence-band top and 0.12 eV below the conduction-band bottom. It takes more than one electron at once (negative U), and there the charge 0 lies 0.10 eV higher by a hydrogen-like estimate.", "Counting from the valence-band top, the study from r²SCAN's energies, in the same gap, has (+1/−1) at 3.99 eV.", "At a charge of +1, it has 1 O at 0.99 Å. At a charge of −1, it has 1 Ta at 1.74 Å and 3 O at 2.04 Å."]}, "run_times": {"this_property": ["Our DFT code, r²SCAN single point (18 atoms, 48 k-points): 10 s on 4 vCPUs (Intel Xeon).", "Our DFT code, HSE06 single point with band energies (18 atoms, 36 k-points, bands at 1 k-point): 47 s on 16 vCPUs (AMD EPYC).", "Our DFT code, r²SCAN single point with band energies (18 atoms, 81 k-points, bands at 4 k-points): 12 s on 4 vCPUs (Intel Xeon).", "Our DFT code, r²SCAN DFPT Γ-point phonons, permittivity and Born charges with their ground state (18 atoms, 48 k-points, further k-points of its own for the field's response): 40 s on 16 vCPUs (AMD EPYC).", "pydefect, finite-size charge corrections, 19 runs: 1 to 3 s each on 4 vCPUs, summing to 44 s.", "Its runs, timed or not, include those on the perfect crystal, and the semilocal search for the defect's structures."]}}